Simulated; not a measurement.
{"formula": "Sr2Ni16Ga", "space_group": "R3m", "property": "orbital make-up of the electronic states", "method": {"name": "r²SCAN, with Löwdin's projections of the states", "program": "our DFT code", "known_error": "In our tests on 61 crystals, our DFT code and VASP agreed within 0.05 eV on a centre and 1 point on a share nine times in ten, but another choice of orbitals often changes a share by 10 to 60% of itself, and typically moves a centre by 0.1 eV, or by 0.3 for an early metal's d and 0.7 for a metal's p."}, "notes": ["Our DFT code projects the states on free atoms' orbitals, made orthogonal by Löwdin's method, and our own script averages over energy, so counts and shares are approximate.", "A shell's centre is the mean energy of the middle 80% of its filled states, over all its element's atoms, and its marks are the means around their 10% and 90% points. Its count includes its share of the bonds, so a formally empty shell has one too.", "Energies are from the Fermi level, and states are counted down to −12 eV, or −17 for Ga 4s and Ga 4p. A shell may have gaps between its marks, so its centre is a mean and needn't be a level. Weight in a distant band can pull a mark far out, and the centre too.", "Densities of states are of both spins, and are converged to about 5%, except beside narrow peaks and in dips. Those at the Fermi level are averaged over about 0.1 eV, so beside a steep edge they take in its tail.", "The rest of the states lies in shells that aren't named, such as most elements' outer s, or in no orbital, as between the atoms. Most metals' empty p shells aren't projected on, so their neighbours' counts and shares take in part of that weight.", "The empty d shell of Sr is projected on for the shares, and not for the counts.", "The d shell of Sr is wide enough to take in part of the neighbours' states, so its weight at the Fermi level can be too high.", "The remaining notes are on the crystal's structure and ground state.", "r²SCAN can give a metal moments that are too large, or that the real one lacks, and can choose the wrong order."], "values": {"filled_shells": {"Ni 3d": {"electrons_per_atom": 8.9, "centre_eV": -2.03, "lower_mark_eV": -3.8, "upper_mark_eV": -0.6}, "Ga 4s": {"electrons_per_atom": 1.4, "centre_eV": -7.64, "lower_mark_eV": -9.3, "upper_mark_eV": -2.4}, "Ga 4p": {"electrons_per_atom": 2.6, "centre_eV": -4.49, "lower_mark_eV": -6.8, "upper_mark_eV": -1.8}}, "states_at_the_fermi_level_per_eV_per_atom": 1.01, "mean_states_per_eV_per_atom_in_ranges_from_the_fermi_level": {"−1.5 to 0 eV": 1.96, "−0.3 to 0 eV": 1.01, "0 to 0.3 eV": 0.93, "0 to 1.5 eV": 0.57}, "shares_at_the_fermi_level_percent": {"Ni 3d": 87, "Sr 4d": 2, "Ga 4p": 1, "Ga 4s": 1, "the rest": 9}, "states_at_the_fermi_level_per_eV_per_atom_of_its_element": {"Sr 4d": 0.21, "Ni 3d": 1.05, "Ga 4s": 0.13, "Ga 4p": 0.21}}, "structure": {"cell": {"a": 8.395, "c": 12.1}, "sites": [["Sr", "3a", 0, 0, 0], ["Sr", "3a", 0, 0, 0.3059], ["Ni", "3a", 0, 0, 0.5535], ["Ni", "9b", 0.162, 0.838, 0.8273], ["Ni", "9b", 0.1665, 0.8335, 0.4834], ["Ni", "9b", 0.1712, 0.8288, 0.1396], ["Ni", "18c", -0.0003, 0.2865, 0.6493], ["Ga", "3a", 0, 0, 0.7461]], "relaxed_in": "r²SCAN", "starting_structure": "a calculated one from the Alexandria database"}, "ground_state": {"method": "r²SCAN", "program": "our DFT code", "energy_above_hull_meV_per_atom": 58, "magnetic_order": "ferromagnetic"}, "notes_on_the_results": {"notes": ["Within 1.5 eV of the Fermi level the density of states, per eV and atom and averaged over about 0.1 eV, is highest (2.79) at −1.15 eV. Within 1.5 eV of the Fermi level it is lowest (0.33) at +1.25 eV."]}, "run_times": {"this_property": ["Our DFT code, r²SCAN single point with density of states, 2 runs (19 atoms, 6×6×6 k-mesh, 11×11×11 k-mesh for the density of states, spin-polarised): 6.8 to 8.3 min each on 16 vCPUs (Intel Xeon).", "Of these, the runs added for the analysis of the shells (methods run: r²SCAN) used 2.2 vCPU-hours.", "Of these, the runs added for the analysis of the Fermi level (methods run: r²SCAN) used 1.8 vCPU-hours.", "A calculation may also rest on runs that weren't added for it."]}}